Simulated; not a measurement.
{"formula": "LiAlP4O12", "space_group": "Pbcn", "property": "band gap", "method": {"name": "HSE06, without phonons or spin–orbit coupling, but for the values that name the coupling", "program": "dft"}, "structure": {"cell": {"a": 12.454, "b": 8.256, "c": 8.942}, "sites": [["Li", "4c", 0, 0.0071, 0.25], ["Al", "4c", 0, 0.3673, 0.25], ["P", "8d", 0.1387, 0.1814, 0.0058], ["P", "8d", 0.1482, 0.4645, 0.5111], ["O", "8d", 0.0625, 0.1986, 0.1358], ["O", "8d", 0.067, 0.4729, 0.6336], ["O", "8d", 0.1041, 0.0906, 0.8735], ["O", "8d", 0.1203, 0.3659, 0.3772], ["O", "8d", 0.1802, 0.3577, 0.9592], ["O", "8d", 0.2442, 0.1042, 0.0802]], "relaxed_in": "r²SCAN", "starting_structure": "a calculated one from the Materials Project"}, "values": {"band_gap_eV": 7.91, "gap_type": "direct", "valence_top_at": "Γ", "conduction_bottom_at": "Γ", "least_direct_gap_eV": 7.91, "band_gap_with_spin_orbit_eV": 7.91}, "ground_state": {"method": "r²SCAN", "program": "dft", "energy_above_hull_meV_per_atom": 1, "band_gap_eV": 6.72, "magnetic_order": "none"}, "notes_on_the_results": {"notes": ["Spin–orbit coupling doesn't change the gap in r²SCAN on this structure, and so is taken not to change HSE06's."], "on_the_method": {"known_error": "In our tests on 19 crystals other than halides to which it gave over 6 eV, HSE06 missed the measured gap, mostly an edge of absorption, by 0.65 eV on average, and was usually too narrow."}}, "run_times": {"this_property": ["HSE06 single point with band energies (72 atoms, 8 k-points, bands at 4 k-points): 40 s on 32 vCPUs (AMD EPYC).", "r²SCAN+SOC single point with band energies (72 atoms, 18 k-points, with a search for the band edges over many further k-points): 75 s on 16 vCPUs (AMD EPYC).", "Together these used 41 vCPU-minutes.", "Of these, the runs added for a study of the band edges with spin–orbit coupling (methods run: r²SCAN+SOC) used 20 vCPU-minutes.", "A calculation may also rest on runs that weren't added for it."]}}